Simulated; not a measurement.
{"material": "amorphous Ge₃₄As₂₁Se₄₅", "nominal_atomic_percent": {"As": 21.0, "Ge": 34.0, "Se": 45.0}, "how_its_cells_were_made": "A learned potential (a NEP) cooled 6 melts of about 100 atoms (starting temperature 1200 K) at 0.7 K/ps, under 0.3 GPa, and another, PET-MAD, annealed them. VASP, in r²SCAN+rVV10 without spin, then relaxed each glass's atoms and volume at 0 K. The melts were cooled under a load, which was chosen to bring six trial glasses near their measured densities. So fast a quench leaves more disorder than a real glass has, and the composition may really crystallise or unmix.", "cell": "Number 5 of 6. One cell's values scatter about the glass's.", "atoms_in_the_cell": {"As": 20, "Ge": 33, "Se": 44}, "structure": {"method": "A learned potential's quench, last relaxed in r²SCAN+rVV10 by our DFT code.", "cubic_cell_side_angstrom": 13.837, "positions_angstrom": {"As": [[1.01, 2.44, 10.99], [7.98, 13.57, 10.73], [10.82, 8.06, 10.33], [9.89, 12.14, 0.32], [1.42, 13.29, 3.38], [13.8, 11.58, 6.53], [3.68, 1.59, 0.87], [13.24, 10.67, 13.22], [2.62, 4.31, 13.39], [3.27, 13.24, 13.64], [1.54, 9.59, 6.33], [4.61, 7.68, 5.8], [0.23, 3.98, 12.74], [0.67, 9.9, 10.18], [4.0, 7.85, 9.16], [11.77, 10.34, 7.17], [3.68, 9.91, 5.07], [3.51, 2.66, 10.79], [5.8, 8.83, 7.69], [7.12, 4.64, 2.03]], "Ge": [[10.78, 10.25, 12.9], [6.14, 1.54, 0.58], [6.98, 13.83, 7.63], [2.49, 4.93, 8.27], [2.49, 9.63, 8.58], [2.87, 9.04, 2.87], [5.02, 9.07, 11.05], [8.99, 3.13, 12.23], [3.93, 11.71, 8.86], [4.58, 9.66, 1.16], [0.11, 7.54, 5.5], [1.81, 3.04, 4.9], [9.82, 1.56, 1.15], [9.95, 6.92, 5.34], [12.72, 8.75, 8.86], [0.27, 4.08, 9.23], [9.75, 0.25, 4.95], [0.78, 13.77, 11.54], [13.12, 9.06, 1.21], [0.28, 11.99, 8.96], [6.54, 7.59, 4.22], [4.09, 6.04, 0.72], [7.26, 7.21, 8.87], [13.5, 1.2, 2.72], [11.07, 1.72, 3.35], [5.05, 12.13, 1.04], [8.42, 3.52, 8.72], [12.26, 12.46, 0.75], [10.78, 8.72, 1.99], [10.1, 11.09, 2.59], [12.19, 2.23, 6.58], [0.27, 6.19, 2.83], [3.59, 0.58, 3.13]], "Se": [[11.26, 3.57, 4.85], [3.62, 2.74, 8.4], [10.27, 3.78, 0.25], [3.63, 4.98, 11.36], [2.13, 5.12, 5.84], [5.33, 11.46, 10.75], [7.57, 2.24, 2.46], [13.47, 6.79, 7.78], [0.62, 9.74, 3.1], [0.92, 3.34, 2.65], [5.16, 12.66, 3.37], [3.95, 2.02, 4.95], [6.99, 7.74, 11.23], [8.75, 11.98, 4.36], [8.57, 12.42, 8.65], [6.61, 5.09, 8.04], [9.6, 7.49, 8.34], [3.55, 8.87, 12.95], [9.07, 4.87, 10.7], [12.18, 12.13, 3.14], [10.22, 10.38, 10.61], [11.8, 8.89, 5.27], [0.09, 7.0, 0.45], [9.83, 8.23, 13.71], [6.62, 3.08, 12.68], [12.63, 13.46, 10.02], [6.98, 13.2, 0.1], [11.87, 3.44, 8.56], [2.89, 6.65, 2.9], [5.04, 12.62, 6.92], [10.76, 6.6, 2.98], [11.13, 0.12, 6.9], [12.97, 0.88, 0.34], [0.55, 1.43, 6.09], [1.73, 12.15, 1.3], [9.91, 1.11, 11.32], [8.27, 8.79, 5.22], [7.65, 1.27, 5.76], [2.22, 13.42, 9.23], [6.52, 8.39, 1.9], [7.35, 5.31, 4.37], [6.54, 1.37, 9.57], [4.82, 4.15, 2.23], [13.49, 5.58, 11.03]]}}, "density": {"method": "The volume that VASP's r²SCAN+rVV10 gave after the learned potential's quench.", "known_error": "It was about 4% under the measured density in 32 chalcogenide glasses and films.", "g_per_cm3": 4.62}, "thermal_conductivity": {"method": "Calculated by the harmonic theory of Allen and Feldman, in r²SCAN+rVV10 without spin, by our plane-wave PAW DFT code. That relaxed the cell's atoms again at its volume, to 0.003 eV/Å, and found its force constants by perturbation theory, at 300 eV and Γ. They were interpolated to 4×4×4 wavevectors, with the long-ranged forces of the Born charges. A mode's diffusivity sums its couplings to the others by the heat flux, and we gave that sum's delta function a Gaussian's standard deviation of 0.45 meV, which is four spacings of the lower half of the modes. The modes have Bose–Einstein statistics, and the structure is frozen at every temperature. Anharmonicity, the long free paths of sound waves, any electrons' heat and a film's interfaces are left out.", "known_error": "It usually reads low, and it failed its check on changes. For about 35 chalcogenide glasses and films at room temperature, it gave a median of about 0.75 of the measured value, and 0.6 to 1.15 for eight in ten. Most bulk selenides read about 0.7, as did Ge₂Sb₂Te₅, the best-measured film, while one laboratory's films and two Te-rich glasses mostly read high. It followed the changes among bulk Ge–Ga–Se glasses, but among like tellurides it did worse than assuming none. Other temperatures are unchecked, and many such glasses soften or crystallise below 600 K.", "at_300_k_w_per_m_k": 0.183, "along_x_y_and_z_at_300_k_w_per_m_k": [0.192, 0.165, 0.194], "by_temperature_w_per_m_k": {"100 K": 0.162, "150 K": 0.174, "200 K": 0.179, "250 K": 0.182, "300 K": 0.183, "400 K": 0.185, "500 K": 0.186, "600 K": 0.186}}, "dielectric_response": {"method": "Perturbation theory in r²SCAN+rVV10 by our DFT code, on one shifted k-point, with the ions' part from the harmonic modes at Γ. One soft mode can dominate that part in a cell.", "known_error": "These weren't checked against measurements, and defect levels in a quenched cell's gap can inflate them. In 99 chalcogenide cells the electronic constant was a median 6% above that of a method in VASP, and the static one 9%. In this cell, the program warned that the k-points may be too few for this response.", "electronic_dielectric_constant": 9.55, "static_dielectric_constant": 15.3, "mean_born_charges_e": {"As": 0.18, "Ge": 2.06, "Se": -1.63}}, "run_times": ["r²SCAN+rVV10 relaxation, perturbation theory with a field and Allen–Feldman sums in our DFT code (97 atoms): 836 s on 16 vCPUs (AMD EPYC)."]}